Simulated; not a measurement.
{"formula": "CsLi2Br3", "space_group": "Pbcn", "property": "refractive index and optical absorption", "method": {"name": "r²SCAN+rVV10 by independent particles, moved to HSE06's gap, without excitons, local fields, phonons or spin–orbit coupling", "program": "dft", "known_error": "In our tests on 54 crystals with direct gaps over 1.2 eV, it missed the refractive index measured below the gap by 3% on average, while Abbe numbers were about a quarter too high, and absorption near the edge was often only half the measured."}, "notes": ["The onsets rest on HSE06's gap, which is too narrow in such halides, and leave out excitons, which lower a real edge and so take back part of that error. In our tests on five, that gap lay from 1.5 eV under the measured edge of absorption to 0.3 above it.", "The remaining notes are on the crystal's structure and ground state.", "The gap of a halide in r²SCAN+rVV10 is typically 25 to 35% too narrow, by our tests."], "caution": "Some of these results are doubtful; see the notes after them.", "values": {"refractive_index_at_long_wavelengths": 1.69, "electronic_permittivity": 2.84, "refractive_index_at_589_nm": 1.71, "birefringence_at_long_wavelengths": 0.005, "birefringence_at_589_nm": 0.005, "abbe_number": 39, "onset_of_direct_absorption_at_1_per_μm_eV": 5.86, "onset_above_band_gap_eV": 0.1, "onset_of_direct_absorption_at_10_per_μm_eV": 6.83, "direct_absorption_at_589_nm_per_μm": 0, "efficiency_of_an_ideal_solar_cell_0.5_μm_thick_by_direct_absorption_percent": 0.0}, "structure": {"cell": {"a": 13.015, "b": 7.729, "c": 7.163}, "sites": [["Cs", "4c", 0, 0.1937, 0.25], ["Li", "8d", 0.1875, 0.3514, 0.7322], ["Br", "4c", 0, 0.6773, 0.25], ["Br", "8d", 0.2378, 0.0941, 0.5465]], "relaxed_in": "r²SCAN+rVV10", "starting_structure": "a guess, made by putting other elements into another crystal's structure, and relaxing or resizing it with learned potentials"}, "ground_state": {"method": "r²SCAN+rVV10", "program": "dft", "energy_above_hull_meV_per_atom": 7, "magnetic_order": "none"}, "notes_on_the_results": {"notes": ["Every transition is moved up by 0.56 eV, which makes the least direct gap 5.76 eV, as in HSE06. That is also its band gap.", "The transition across r²SCAN+rVV10's least direct gap, at Γ, is allowed: its Kane energy 2|p|²/m is 1.89 eV, as a mean over polarisations (0.00 along a, 5.7 along b and 0.00 along c). That is summed over the 2 transitions within about 0.03 eV of the lowest. Another strong transition lies only 0.10 eV higher, and isn't counted.", "Some polarisation reaches 1 per μm at 5.79 eV, and at 5.93 eV all of them do, a spread of 0.15 eV. By axis, it is first reached at 5.93 eV along a, 5.79 eV along b and 5.87 eV along c.", "Up to 13 eV, the mean ε₂, smoothed by 0.1 eV, has peaks of 4.7 at 7.8 eV and 3.7 at 10.1 eV.", "Spin–orbit coupling, which is left out, narrows the least direct gap by 0.13 eV, and may move the onsets by as much."]}, "run_times": {"this_property": ["HSE06 single point with band energies (24 atoms, 8 k-points, bands at 5 k-points): 24 s on 32 vCPUs (Intel Xeon).", "r²SCAN+rVV10 single point with independent-particle optics (24 atoms, 24 k-points, 198 bands, k·p interpolation between the k-points): 5.8 min on 4 vCPUs (Intel Xeon).", "r²SCAN+rVV10 single point with independent-particle optics (24 atoms, 24 k-points, 1 k-point for the optics, 69 empty bands): 54 s on 4 vCPUs (Intel Xeon).", "Together these used 40 vCPU-minutes."]}}